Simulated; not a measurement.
{"formula": "BaAg2NpBr8", "space_group": "P-1", "property": "Bader charges", "method": {"name": "r²SCAN+U (U = 1 eV on Np), with Bader's analysis of the density", "program": "our DFT code", "known_error": "In our tests on over 100 crystals, our DFT code's and VASP's mean charges of an element differed by 0.01 e in the median, and by about 0.3 e at most, in perchlorates, where our DFT code's match a calculation with all the electrons."}, "notes": ["Sites are numbered by element in the order of the structure's list, and are given only where an element's atoms differ by 0.05 e or more.", "A Bader charge is not an oxidation state: in a salt it's usually smaller, and in an alloy it also counts how the atoms share the space.", "Our own script averages the atoms' charges, and gives any maximum of the density on a bond between two like atoms of a non-metal or metalloid to those atoms.", "The values leave out spin–orbit coupling.", "The remaining notes are on the crystal's structure and ground state.", "The ground state's moments on neptunium are the spins alone, without the orbital moments that spin–orbit coupling brings. The real moments on neptunium, and their order, may be quite different, or they may vanish.", "r²SCAN+U can choose the wrong magnetic order, or give one to a crystal that really has none."], "caution": "The crystal's structure or ground state is in some doubt; see the notes after the results.", "values": {"mean_charges_e": {"Ag": 0.5, "Ba": 1.6, "Np": 2.17, "Br": -0.6}, "charges_of_unlike_sites_e": {"Br1": -0.64, "Br2": -0.62, "Br3": -0.51, "Br4": -0.61}, "mean_basin_volumes_Å3": {"Ag": 24.1, "Ba": 29.7, "Np": 19.6, "Br": 40.0}}, "structure": {"cell": {"a": 6.806, "b": 7.212, "c": 9.354, "alpha": 69.68, "beta": 90.07, "gamma": 79.57}, "sites": [["Ag", "2i", 0.5094, 0.3108, 0.1914], ["Ba", "1a", 0, 0, 0], ["Np", "1b", 0, 0, 0.5], ["Br", "2i", 0.0884, 0.2665, 0.2149], ["Br", "2i", 0.1324, 0.2208, 0.6568], ["Br", "2i", 0.3735, 0.7628, 0.5249], ["Br", "2i", 0.4425, 0.7338, 0.0735]], "relaxed_in": "r²SCAN+U (U = 1 eV on Np)", "starting_structure": "a calculated one from the Alexandria database"}, "ground_state": {"method": "r²SCAN+U", "program": "our DFT code", "energy_above_hull_meV_per_atom": 39, "magnetic_order": "ferromagnetic", "kind_of_order_is_decided_in_this_method": false}, "notes_on_the_results": {"notes": ["The remaining notes are on the crystal's structure and ground state.", "The magnetic order is undecided, since the lowest states are too close to rank with confidence."]}, "run_times": {"this_property": ["Our DFT code, r²SCAN+U single point with Bader charges (12 atoms, 120 k-points, spin-polarised): 2.1 min on 16 vCPUs (Intel Xeon)."]}}